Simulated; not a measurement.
{"formula": "Bi3Zn2Ta3O14", "space_group": "R-3m", "property": "dielectric response", "method": {"name": "r²SCAN perturbation theory, at 0 K", "program": "dft", "known_error": "In our tests of r²SCAN on salts of Pb or Bi, without spin–orbit coupling, no electronic permittivity under 10 was compared with a measurement."}, "notes": ["The indices and the reflectance, at normal incidence, hold well below the gap and above the vibrations, and the polarisability is by Clausius and Mossotti's relation. A single permittivity is a mean over directions, and the single index and the reflectance follow from the mean electronic permittivity. The principal indices are listed lowest first, and the birefringence is their spread.", "Tensors have x along a and y in the plane of a and b, and a Born tensor is that of the atom at its site's listed position, with a row for each direction of the field. An element's sites are numbered in the structure's order.", "The listed frequencies are harmonic, at Γ and transverse, with each degenerate set given once, and a negative one is imaginary. Stability away from Γ wasn't calculated.", "The remaining notes are on the crystal's structure and ground state.", "With spin–orbit coupling a gap in r²SCAN is usually too narrow, so it needn't be nearer the real one than the gap without."], "caution": "Some of these results are doubtful; see the notes after them.", "structure": {"cell": {"a": 7.488, "c": 17.458}, "sites": [["Bi", "9d", 0.5, 0, 0.5], ["Zn", "3a", 0, 0, 0], ["Zn", "3b", 0, 0, 0.5], ["Ta", "9e", 0.5, 0, 0], ["O", "6c", 0, 0, 0.1066], ["O", "18h", 0.1275, 0.8725, 0.6837], ["O", "18h", 0.1476, 0.8524, 0.4451]], "relaxed_in": "r²SCAN", "starting_structure": "a calculated one from the Materials Project"}, "values": {"static_permittivity": null, "electronic_permittivity": 5.93, "ionic_permittivity": null, "refractive_index": 2.43, "principal_refractive_indices": [2.404, 2.404, 2.495], "birefringence": 0.091, "reflectance_below_the_gap": 0.174, "electronic_polarisability_Å3_per_formula_unit": 41.9, "static_permittivity_tensor": null, "electronic_permittivity_tensor": [[5.78, 0, 0], [0, 5.78, 0], [0, 0, 6.22]], "born_charges_e": [{"site": "Bi", "mean": 4.99, "tensor": [[4.92, 0, 0], [0, 5.37, 0.15], [0, 0.67, 4.68]]}, {"site": "Zn1", "mean": 2.31, "tensor": [[2.05, 0, 0], [0, 2.05, 0], [0, 0, 2.82]]}, {"site": "Zn2", "mean": 2.72, "tensor": [[2.94, 0, 0], [0, 2.94, 0], [0, 0, 2.27]]}, {"site": "Ta", "mean": 7.87, "tensor": [[7.39, 0, 0], [0, 7.82, 2.27], [0, 0.88, 8.42]]}, {"site": "O1", "mean": -2.6, "tensor": [[-2.84, 0, 0], [0, -2.84, 0], [0, 0, -2.1]]}, {"site": "O2", "mean": -3.25, "tensor": [[-2.82, -1.59, -0.21], [-1.59, -4.65, 0.12], [-0.38, 0.22, -2.28]]}, {"site": "O3", "mean": -3.15, "tensor": [[-2.4, -0.22, -0.41], [-0.22, -2.65, 0.24], [-0.24, 0.14, -4.41]]}], "infrared_active_frequencies_cm-1": [-131, -98, -87, -67, 34, 82, 92, 97, 121, 126, 151, 168, 193, 211, 224, 266, 272, 279, 339, 346, 473, 535, 567, 587], "permittivity_that_each_adds": null, "other_optical_frequencies_cm-1": [-88, 57, 171, 209, 210, 282, 303, 311, 364, 414, 452, 468, 555, 590, 623, 676, 733, 891], "highest_polar_longitudinal_frequency_cm-1": 715}, "ground_state": {"method": "r²SCAN", "program": "dft", "energy_above_hull_meV_per_atom": 64, "magnetic_order": "none"}, "notes_on_the_results": {"notes": ["The static permittivity is too unsure to count as a result. A vibration at Γ is imaginary, at 131i cm⁻¹, so in r²SCAN the crystal would distort, unless zero-point motion or heat holds it. The ions' response holds only at a minimum. Moving the atoms along the vibration at 131i cm⁻¹ would lower the space group to Cm or C2, or further, depending on how its components are combined. From the electrons and the real vibrations alone, the static permittivity would be 99.8 in the plane of a and b and 26.2 along c, with a mean of 75.3. That leaves out a polar vibration that came out imaginary or at zero, so a real crystal's value may be far higher for a field along that vibration's dipole.", "The lowest optical vibration's kinetic energy is 59% O, 29% Bi and 10% Ta, and the highest one's 100% O.", "By site, the lowest vibration's kinetic energy is 53% O3, 29% Bi and 10% Ta.", "The structure's symmetry forbids piezoelectricity.", "The remaining notes are on the crystal's structure and ground state.", "Without spin–orbit coupling, a wide gap in r²SCAN of an oxide of Bi is typically within about 10% of the measured edge of absorption."]}, "run_times": {"this_property": ["r²SCAN DFPT Γ-point phonons, permittivity and Born charges with their ground state (22 atoms, 4×4×4 k-mesh, further k-points of its own for the field's response): 1.7 min on 16 vCPUs (Intel Xeon)."]}}